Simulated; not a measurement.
{"formula": "InAl3N4", "space_group": "Cm", "property": "Seebeck coefficient against doping and temperature", "of": {"carriers": "electrons"}, "method": {"name": "Boltzmann equation at a constant relaxation time, on r²SCAN's bands with spin–orbit coupling", "program": "The DFT code and BoltzTraP2 26.3.1"}, "notes": ["BoltzTraP2 interpolated the bands from 295 k-points that symmetry leaves distinct, and misses further points near the edges by about 1 meV.", "Each mass is that of one parabolic band with as many electrons and the same conductivity or Seebeck coefficient.", "The values without an axis are for grains of all orientations side by side. In so low a symmetry the axes are the conductivity's principal ones, which are found anew at each doping and temperature.", "While one sign of carrier conducts, the coefficient depends on how the relaxation time changes with energy, and not on its length. The second set of values has scattering in proportion to the density of states, which in doped crystals missed measurements by more, nearly always falling short, and sometimes had the wrong sign.", "The highest power factor is sought among the dopings of 10¹⁷ to 10²¹ per cm³ that give the coefficient the carriers' own sign, and leave the Fermi level within 0.5 eV of the gap.", "Doping only moves the Fermi level in the static crystal's bands, which is crude at 10²¹ per cm³. Phonon drag and polarons are left out, and whether the crystal can be so doped or so heated isn't calculated.", "The remaining notes are on the crystal's structure and ground state.", "The gap in r²SCAN is typically 20 to 30% too narrow, by our tests."], "caution": "Some of these results are doubtful; see the notes after them.", "values": {"net_doping_per_cm3": [1e+18, 1e+19, 1e+20, 1e+21], "seebeck_coefficient_microvolt_per_K": {"300 K": [-320, -141, -38, null], "600 K": [-411, -220, -75, null], "900 K": [-465, -271, -107, null]}, "seebeck_coefficient_with_scattering_by_density_of_states_microvolt_per_K": {"300 K": [-271, -103, -19, null], "600 K": [-359, -172, -41, null], "900 K": [-411, -219, -64, null]}, "seebeck_coefficient_by_axis_microvolt_per_K": {"best conducting": {"300 K": [-320, -141, -38, null], "600 K": [-411, -220, -75, null], "900 K": [-465, -271, -107, null]}, "second": {"300 K": [-320, -142, -38, null], "600 K": [-411, -220, -75, null], "900 K": [-466, -272, -108, null]}, "third": {"300 K": [-320, -141, -38, null], "600 K": [-410, -219, -74, null], "900 K": [-464, -270, -106, null]}}, "conductivity_over_relaxation_time_1e18_per_ohm_m_s": {"300 K": [0.11, 1.0, 9.0, null], "600 K": [0.1, 1.0, 8.9, null], "900 K": [0.096, 0.95, 8.7, null]}, "conductivity_over_relaxation_time_by_axis_1e18_per_ohm_m_s": {"best conducting": {"300 K": [0.11, 1.1, 9.7, null], "600 K": [0.11, 1.1, 9.5, null], "900 K": [0.1, 1.0, 9.3, null]}, "second": {"300 K": [0.1, 1.0, 8.9, null], "600 K": [0.099, 0.97, 8.8, null], "900 K": [0.095, 0.94, 8.6, null]}, "third": {"300 K": [0.1, 0.98, 8.5, null], "600 K": [0.096, 0.94, 8.3, null], "900 K": [0.091, 0.9, 8.1, null]}}, "fermi_level_above_the_conduction_band_bottom_eV": {"300 K": [-0.03, 0.05, 0.28, null], "600 K": [-0.12, 0.02, 0.27, null], "900 K": [-0.23, -0.04, 0.25, null]}, "conductivity_mass_in_electron_masses": {"300 K": [0.27, 0.27, 0.31, null], "600 K": [0.28, 0.28, 0.32, null], "900 K": [0.29, 0.3, 0.33, null]}, "seebeck_mass_in_electron_masses": {"300 K": [0.26, 0.26, 0.28, null], "600 K": [0.26, 0.26, 0.28, null], "900 K": [0.27, 0.27, 0.28, null]}, "highest_power_factor_over_relaxation_time_1e10_W_per_m_K2_s": {"300 K": 2.1, "600 K": 5.7, "900 K": 10}, "doping_at_that_power_factor_per_cm3": {"300 K": 1e+19, "600 K": 3e+19, "900 K": 6e+19}, "seebeck_coefficient_at_that_power_factor_microvolt_per_K": {"300 K": -134, "600 K": -134, "900 K": -137}, "gap_of_these_bands_eV": 2.75}, "structure": {"cell": {"a": 11.774, "b": 3.202, "c": 5.575, "beta": 117.84}, "sites": [["In", "2a", 0, 0, 0], ["Al", "2a", 0.2443, 0, 0.5813], ["Al", "2a", 0.4968, 0, 0.5036], ["Al", "2a", 0.7546, 0, 0.0932], ["N", "2a", 0.2037, 0, 0.2049], ["N", "2a", 0.4232, 0, 0.734], ["N", "2a", 0.6861, 0, 0.6944], ["N", "2a", 0.9375, 0, 0.2983]], "relaxed_in": "r²SCAN", "starting_structure": "an ordered model of a disordered alloy, made by putting other elements into a structure from the Materials Project or the Crystallography Open Database and relaxing it with the learned potential PET-OMat"}, "ground_state": {"method": "r²SCAN", "program": "dft", "energy_above_hull_meV_per_atom": 85, "magnetic_order": "none"}, "notes_on_the_results": {"notes": ["The bands have a gap of 2.75 eV, against a gap of 2.75 eV without spin–orbit coupling.", "Within 0.3 eV of their bottom, the conduction bands have minima at Γ (one valley).", "A null Seebeck coefficient at one doping is where the Fermi level would lie over 0.5 eV beyond the gap, which wasn't calculated."], "on_the_method": {"known_error": "In our only tests with gaps over 1 eV in r²SCAN, on three oxides and TiCoSb, whose gaps reach 2.2 eV, it fell short of all 14 measured coefficients, typically by a third."}}, "run_times": {"this_property": ["r²SCAN+SOC single point with band energies, 3 runs (8 atoms, 96 k-points): from 6 s (bands at 47 k-points) to 27 s (bands at 155 k-points) on 16 vCPUs, summing to 42 s.", "BoltzTraP2, band interpolation and Boltzmann transport (8 atoms, 12 bands, 295 irreducible k-points): 16 s on 4 vCPUs (AMD EPYC).", "BoltzTraP2, band interpolation and search for valleys (8 atoms, 12 bands, 295 irreducible k-points): 10 s on 4 vCPUs (AMD EPYC).", "Together these used 13 vCPU-minutes."]}}